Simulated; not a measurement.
{"formula": "SiC", "space_group": "P3m1", "property": "piezoelectric response", "method": {"name": "r²SCAN, from the Berry phases and stresses of strained cells, the Born charges and the vibrations at Γ, at 0 K", "program": "dft", "known_error": "In our tests of r²SCAN on three crystals like wurtzite, d₃₃ was 2 to 20% from the measured one, and a soft crystal's coefficients, or those whose electrons' and atoms' parts largely cancel, can be much further off."}, "notes": ["The coefficients are the independent ones of one domain, in Voigt's notation, with x along a and y in the plane of a and b. e is for a held strain, and d for a free crystal. Both change sign in the inverted crystal.", "The remaining notes are on the crystal's structure and ground state.", "The gap in r²SCAN is typically 20 to 30% too narrow, by our tests."], "caution": "Some of these results are doubtful; see the notes after them.", "values": {"largest_longitudinal_e_C_per_m2": 0.09, "largest_longitudinal_d_pC_per_N": 0.2, "largest_shear_d_pC_per_N": 0.2, "size_of_hydrostatic_d_pC_per_N": 0.1, "largest_longitudinal_g_mV_m_per_N": 1.9, "largest_thickness_coupling_k2_percent": 0.0, "largest_shear_thickness_coupling_k2_percent": 0.0, "largest_clamped_film_e31f_C_per_m2": 0.04, "largest_harvesting_figure_GPa": 0.01, "e_C_per_m2": {"e15": 0.02, "e22": 0.0, "e31": -0.03, "e33": 0.09}, "d_pC_per_N": {"d15": 0.1, "d22": 0.0, "d31": -0.1, "d33": 0.2}, "elastic_constants_GPa": {"C11": 526, "C12": 110, "C13": 51.4, "C33": 576, "C44": 173, "C14": -0.1}}, "structure": {"cell": {"a": 3.078, "c": 45.335}, "sites": [["Si", "1a", 0, 0, 0], ["Si", "1a", 0, 0, 0.1111], ["Si", "1a", 0, 0, 0.2223], ["Si", "1a", 0, 0, 0.3334], ["Si", "1a", 0, 0, 0.4445], ["Si", "1a", 0, 0, 0.5556], ["Si", "1a", 0, 0, 0.6668], ["Si", "1a", 0, 0, 0.7779], ["Si", "1b", "1/3", "2/3", 0.0556], ["Si", "1b", "1/3", "2/3", 0.2778], ["Si", "1b", "1/3", "2/3", 0.5001], ["Si", "1b", "1/3", "2/3", 0.7224], ["Si", "1b", "1/3", "2/3", 0.889], ["Si", "1c", "2/3", "1/3", 0.1667], ["Si", "1c", "2/3", "1/3", 0.389], ["Si", "1c", "2/3", "1/3", 0.6112], ["Si", "1c", "2/3", "1/3", 0.8334], ["Si", "1c", "2/3", "1/3", 0.9445], ["C", "1a", 0, 0, 0.0417], ["C", "1a", 0, 0, 0.1528], ["C", "1a", 0, 0, 0.2639], ["C", "1a", 0, 0, 0.375], ["C", "1a", 0, 0, 0.4862], ["C", "1a", 0, 0, 0.5973], ["C", "1a", 0, 0, 0.7084], ["C", "1a", 0, 0, 0.8196], ["C", "1b", "1/3", "2/3", 0.0974], ["C", "1b", "1/3", "2/3", 0.3196], ["C", "1b", "1/3", "2/3", 0.5419], ["C", "1b", "1/3", "2/3", 0.7641], ["C", "1b", "1/3", "2/3", 0.9308], ["C", "1c", "2/3", "1/3", 0.2085], ["C", "1c", "2/3", "1/3", 0.4308], ["C", "1c", "2/3", "1/3", 0.653], ["C", "1c", "2/3", "1/3", 0.8751], ["C", "1c", "2/3", "1/3", 0.9862]], "relaxed_in": "r²SCAN", "starting_structure": "a calculated one from the Materials Project"}, "ground_state": {"method": "r²SCAN", "program": "dft", "energy_above_hull_meV_per_atom": 0, "magnetic_order": "none"}, "notes_on_the_results": {"notes": ["The longitudinal e is largest in size along c, at +0.09 C/m². Of that, −0.91 comes from the electrons with the atoms held, and +1.00 from the atoms' shifts, which follow the vibration at 787 cm⁻¹ (70% C and 30% Si, by kinetic energy).", "A plate's most nearly longitudinal thickness vibration has a coupling k² of under 0.1%, however the plate is cut. A shear thickness vibration's k² is under 0.1% in any cut.", "In a film that its substrate holds in the plane, the transverse coefficient e₃₁,f, which is the charge on its faces for a stretch in the plane, is up to 0.04 C/m² in size, with the film's normal along c. The harvesting figure e₃₁,f²/ε is under 0.1 GPa.", "In size, the largest longitudinal d is 0.2 pC/N, along c. The largest voltage coefficient g of a plate with electrodes on its faces, which is d over the free crystal's permittivity, both along its normal, is 1.9 mV m/N, along c. The largest shear coefficient of any cut is 0.2 pC/N in size, with the field along any direction 42° from c, and the shear in a plane that contains the field. The hydrostatic coefficient, which is the polarisation that an equal pressure on all sides gives, is 0.1 pC/N in size. For a field along the polar axis, in whichever sense gives the larger result, the least of the three principal strain coefficients is −0.1 pC/N. That is no further from zero than its error of 0.8 pC/N, so its sign isn't settled.", "No total e here reaches 0.1 C/m², and two programs' values can differ by 0.02 C/m², so e and the figures that follow from it are rough."]}, "run_times": {"this_property": ["r²SCAN DFPT Γ-point phonons, permittivity and Born charges with their ground state (36 atoms, 64 k-points, further k-points of its own for the field's response): 85 s on 16 vCPUs (AMD EPYC).", "r²SCAN single point with Berry-phase polarisation (36 atoms, 64 k-points): 19 s on 4 vCPUs (AMD EPYC).", "r²SCAN single point with Berry-phase polarisation, 4 runs (36 atoms, 64 k-points): 9 to 11 s each on 16 vCPUs (AMD EPYC), summing to 40 s.", "Together these used 35 vCPU-minutes."]}}